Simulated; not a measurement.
{"what": "the O 1s XPS line, atom by atom", "series": ["the O 1s line in this stack, by the atom's bonds and depth, with typical atoms of the commonest and the most unlike bondings", "the core lines of amorphous Al₂O₃ between electrodes, by the electrode", "the O 1s line of O in each bonding at an interface, from that of the amorphous Al₂O₃ there, by the stack"], "stack": "amorphous Al₂O₃ between W(110) electrodes with 6.2 more O per nm²", "model": "The clean cell has 259 atoms and an area of 114 Å², with sides of 10.4 and 11.0 Å. It repeats the electrode and the oxide with no vacuum, so it's a shorted capacitor with two interfaces, whose outer planes of metal are 19.1 Å apart. The electrode is 5 atomic planes of bcc W(110). It has r²SCAN's lattice. The oxide has 7 O atoms beyond its formula for each interface. So thin a glass lies partly in layers along the electrodes. The learned potential PET-MAD melted the oxide and cooled it over 19 ps to its bulk's density, with springs that kept the electrode whole and the layers from mixing. r²SCAN took the lowest of 3 such stacks, tried 14 local disturbances on it (none of the last round lowered it by over 0.06 eV), and relaxed its atoms and period. It is one model, and a real interface has many structures. A barrier comes from a straight line through the oxide's inner potentials, extended towards the metal, though in a glass they can bend. ", "method": "XPS binding energies by ΔSCF in VASP 6.6.1, with plane waves to 420 eV and PAW potentials, in the meta-GGA r²SCAN, the meta-GGA LAK and the GGA PBEsol, each self-consistent. A binding energy is the total energy with one core electron taken from one atom, less the ground state's, with the atoms held. The valence electrons relax about the hole. The hole is spherical and has no spin, and the other core electrons are frozen, so there are no multiplets, spin–orbit splittings, satellites or widths. The structures were relaxed beforehand in our DFT code's r²SCAN. The runs have the one k-point (¼, ¼, 0), 0.2 eV of Gaussian smearing and no spin. The electron goes to the Fermi level, so the cell stays neutral. The hole's periodic images are removed by this study's own model of a Gaussian charge between grounded plates, with the oxide's calculated optical permittivity. The metal's electrons screen the hole, partly on its own atom, whose gain is counted in the bands within about 1 eV of the Fermi level. Holes are made only in the metal and within about 5.5 Å of it, since in so small a cell a further one and its images can pull the oxide's conduction band down to the Fermi level. The PAW files are Al_GW, O and W_sv_GW. Where mixing didn't settle, a run went on by direct minimisation, and any error from FEXCP is that first try's.", "known_errors": "Against measurements, this study's HSE06 values (r²SCAN's at metals) were off on average by 0.32 eV (28.4%) in 55 shifts of atoms at interfaces or defects (with the right sign in 50 of the 51 of 0.3 eV or more), 0.33 eV (12.1%) in 16 shifts between layers (with the right sign in 16 of the 16 of 0.3 eV or more) and 0.42 eV (42% of a typical shift of 1 eV) in 38 lines counted from another element's or from a metal's Fermi level. Our marks are 25% with nine right signs in ten for each of the first two groups, and 0.5 eV for the third. By those, the first misses. Without GeO₂'s values, whose miss led us to change Ge's PAW file, the first group was 0.29 eV (26.6%) off, and the first misses. 49 more measured values have no calculated one. A measured peak's assignment to a bonding is itself often inferred, and some were measured on another shell, as Ga's and Ge's 3d. Of the shifts in the first two groups, O's 12 were 0.50 eV (32.1%) off. As a test of the frozen core, HSE06's shifts between gas molecules were set against all-electron ΔSCF in PySCF: O 1s was, on average over 15 shifts, 0.02 eV (1%) off. The oxide's binding energies include this model's interface dipole, and are probably too high: against 18 measurements, such stacks' barriers for electrons in our DFT code's HSE06 were 0.8 eV off on average (25%) with oxidised interfaces and 1.3 eV (42%) with stoichiometric ones, mostly too low. In r²SCAN, in two stacks on Ru, a 4 × 4 mesh of k-points lowered the metal's line by 0.12 to 0.13 eV, which can be most of a metal atom's shift, and six of the oxide's by up to 0.06 eV (6% of a shift of 1 eV). In four stacks, twice the area moved eight of the oxide's lines by −0.07 to +0.12 eV. It raised most those whose hole draws part of an electron into the oxide, as happens where the barrier is low. ", "conventions": "A shift is positive where the binding energy is higher, and counts from a layer's mean line in the clean stack: O 1s from that of the amorphous Al₂O₃. A mean line is that of the layer's regular inner atoms, with their mean initial state and the mean screening of up to three of them. In the oxide they are those 3 to 5.5 Å from the metal, which screens them more than it would a thick film, and so unevenly that this zero is uncertain by a few tenths of an eV. A shift's initial-state part is that of the core's Kohn–Sham level in the ground state, and its final-state part is the rest, which comes from how the hole is screened. Each binding energy is calculated as a difference from the same line in a gas, and put on an absolute scale by the measured O 1s at 539.9 eV in H₂O (as given in Huang, J. Chem. Theory Comput., 20, 7990, 2024). A shift uses no measured value. Bader charges are our DFT code's, in r²SCAN, without the hole. Atoms keep their numbers in the clean stack. A depth counts from the plane that divides two layers, which an interface's own atoms can lie on either side of.", "mean_lines": [{"line": "O 1s", "layer": "amorphous Al₂O₃", "inner_atoms": 35, "of_which_a_hole_counts_in_the_mean": 3, "shift_eV": "the zero", "O 1s binding energy from the Fermi level, eV": {"r²SCAN": 532.08, "LAK": 532.12, "PBEsol": 532.11}, "standard_deviation_of_their_initial_state_shifts_in_PBEsol_eV": 0.33, "part of the line that is screening by the other layers, in the continuum model, eV": -0.52}], "atoms_with_a_hole": [{"atom": "O86", "place": "1.2 Å outside the electrode's outer plane at interface 1", "bonds_angstrom": {"Al201": 1.741, "W66": 2.03, "W67": 2.097, "W77": 2.41}, "bader_charge": -1.42, "O 1s shift, eV": {"r²SCAN": -0.64, "LAK": -0.75, "PBEsol": -0.47}, "parts_of_PBEsol's_shift_eV": {"initial_state": 0.9, "final_state": -1.37}, "O 1s binding energy from the Fermi level, eV": {"r²SCAN": 531.44, "LAK": 531.37, "PBEsol": 531.64}}, {"atom": "O101", "place": "1.3 Å outside the electrode's outer plane at interface 1", "bonds_angstrom": {"W67": 2.039, "W80": 2.112, "W78": 2.199}, "bond_angles_degrees": [83, 85, 93], "bader_charge": -1.26, "O 1s shift, eV": {"r²SCAN": -1.34, "LAK": -1.48, "PBEsol": -1.09}, "parts_of_PBEsol's_shift_eV": {"initial_state": 0.73, "final_state": -1.82}, "O 1s binding energy from the Fermi level, eV": {"r²SCAN": 530.74, "LAK": 530.63, "PBEsol": 531.02}}, {"atom": "O246", "place": "1.7 Å into the amorphous Al₂O₃ from the electrode's outer plane at interface 1", "bonds_angstrom": {"Al91": 1.799, "W75": 2.036, "W74": 2.049}, "bond_angles_degrees": [85, 108, 139], "bader_charge": -1.37, "O 1s shift, eV": {"r²SCAN": -1.35, "LAK": -1.45, "PBEsol": -1.13}, "parts_of_PBEsol's_shift_eV": {"initial_state": 0.2, "final_state": -1.33}, "O 1s binding energy from the Fermi level, eV": {"r²SCAN": 530.73, "LAK": 530.67, "PBEsol": 530.98}, "its_gain_of_electrons_with_the_hole_in_r²SCAN": -0.01}, {"atom": "O208", "place": "1.9 Å into the amorphous Al₂O₃ from the electrode's outer plane at interface 1", "bonds_angstrom": {"Al219": 1.793, "Al91": 1.926, "W74": 2.251, "W78": 2.266}, "bader_charge": -1.55, "O 1s shift, eV": {"r²SCAN": -0.93, "LAK": -1.02, "PBEsol": -0.8}, "parts_of_PBEsol's_shift_eV": {"initial_state": 0.54, "final_state": -1.34}, "O 1s binding energy from the Fermi level, eV": {"r²SCAN": 531.15, "LAK": 531.1, "PBEsol": 531.31}, "its_gain_of_electrons_with_the_hole_in_r²SCAN": -0.01}, {"atom": "O184", "place": "3.3 Å into the amorphous Al₂O₃ from the electrode's outer plane at interface 1", "bonds_angstrom": {"Al201": 1.782, "Al219": 1.929, "Al167": 1.935, "Al190": 1.95}, "bader_charge": -1.75, "O 1s shift, eV": {"r²SCAN": 0.37, "LAK": 0.33, "PBEsol": 0.38}, "parts_of_PBEsol's_shift_eV": {"initial_state": 0.62, "final_state": -0.24}, "O 1s binding energy from the Fermi level, eV": {"r²SCAN": 532.45, "LAK": 532.45, "PBEsol": 532.49}, "its_gain_of_electrons_with_the_hole_in_r²SCAN": 0.0}, {"atom": "O226", "place": "3.3 Å into the amorphous Al₂O₃ from the electrode's outer plane at interface 1", "bonds_angstrom": {"Al153": 1.75, "Al219": 1.789, "Al190": 1.832}, "bond_angles_degrees": [99, 123, 137], "bader_charge": -1.74, "O 1s shift, eV": {"r²SCAN": 0.0, "LAK": -0.01, "PBEsol": -0.02}, "parts_of_PBEsol's_shift_eV": {"initial_state": 0.2, "final_state": -0.22}, "O 1s binding energy from the Fermi level, eV": {"r²SCAN": 532.08, "LAK": 532.1, "PBEsol": 532.09}, "its_gain_of_electrons_with_the_hole_in_r²SCAN": -0.01}, {"atom": "O214", "place": "3.7 Å into the amorphous Al₂O₃ from the electrode's outer plane at interface 1", "bonds_angstrom": {"Al167": 1.784, "Al102": 1.792, "Al150": 1.907}, "bond_angles_degrees": [93, 111, 154], "bader_charge": -1.72, "O 1s shift, eV": {"r²SCAN": -0.47, "LAK": -0.46, "PBEsol": -0.46}, "parts_of_PBEsol's_shift_eV": {"initial_state": -0.42, "final_state": -0.04}, "O 1s binding energy from the Fermi level, eV": {"r²SCAN": 531.6, "LAK": 531.66, "PBEsol": 531.65}, "its_gain_of_electrons_with_the_hole_in_r²SCAN": 0.0}, {"atom": "O195", "place": "5.4 Å into the amorphous Al₂O₃ from the electrode's outer plane at interface 1", "bonds_angstrom": {"Al185": 1.77, "Al96": 1.883, "Al102": 1.967, "Al163": 2.218}, "bader_charge": -1.72, "O 1s shift, eV": {"r²SCAN": -0.1, "LAK": -0.13, "PBEsol": -0.1}, "parts_of_PBEsol's_shift_eV": {"initial_state": -0.19, "final_state": 0.09}, "O 1s binding energy from the Fermi level, eV": {"r²SCAN": 531.97, "LAK": 531.99, "PBEsol": 532.01}, "its_gain_of_electrons_with_the_hole_in_r²SCAN": 0.0}, {"atom": "O222", "place": "5.3 Å into the amorphous Al₂O₃ from the electrode's outer plane at interface 2", "bonds_angstrom": {"Al131": 1.759, "Al151": 1.808, "Al170": 1.839}, "bond_angles_degrees": [91, 118, 135], "bader_charge": -1.73, "O 1s shift, eV": {"r²SCAN": 0.28, "LAK": 0.31, "PBEsol": 0.23}, "parts_of_PBEsol's_shift_eV": {"initial_state": -0.02, "final_state": 0.25}, "O 1s binding energy from the Fermi level, eV": {"r²SCAN": 532.35, "LAK": 532.42, "PBEsol": 532.33}, "its_gain_of_electrons_with_the_hole_in_r²SCAN": 0.0}, {"atom": "O256", "place": "2.1 Å into the amorphous Al₂O₃ from the electrode's outer plane at interface 2", "bonds_angstrom": {"Al188": 1.846, "Al136": 1.907, "Al205": 2.102, "W12": 2.112}, "bader_charge": -1.63, "O 1s shift, eV": {"r²SCAN": -0.98, "LAK": -1.11, "PBEsol": -0.84}, "parts_of_PBEsol's_shift_eV": {"initial_state": 0.26, "final_state": -1.1}, "O 1s binding energy from the Fermi level, eV": {"r²SCAN": 531.1, "LAK": 531.0, "PBEsol": 531.27}, "its_gain_of_electrons_with_the_hole_in_r²SCAN": -0.01}], "agreement_of_the_functionals_on_those_shifts": {"margin": 0.1, "all methods": {"on_each_atom's_sign": {"agree": 8, "disagree": 0, "too_close_to_tell": 2}, "on_each_pair's_order": {"agree": 40, "disagree": 0, "too_close_to_tell": 5}}, "LAK against r²SCAN": {"on_each_atom's_sign": {"agree": 8, "disagree": 0, "too_close_to_tell": 2}, "on_each_pair's_order": {"agree": 41, "disagree": 0, "too_close_to_tell": 4}, "mean_difference": -0.061, "mean_absolute_difference_as_percent_of_the_mean_size": 10.7, "mean_absolute_difference_in_changes_between_atoms_as_percent_of_their_mean_size": 9.5}, "PBEsol against r²SCAN": {"on_each_atom's_sign": {"agree": 8, "disagree": 0, "too_close_to_tell": 2}, "on_each_pair's_order": {"agree": 40, "disagree": 0, "too_close_to_tell": 5}, "mean_difference": 0.086, "mean_absolute_difference_as_percent_of_the_mean_size": 15.5, "mean_absolute_difference_in_changes_between_atoms_as_percent_of_their_mean_size": 16.7}}, "PBEsol's initial-state shifts of all the O atoms, with no hole": [{"layer": "amorphous Al₂O₃", "bonded_to": "two Al", "atoms": 3, "mean_eV": -1.16, "range_eV": [-1.71, -0.81]}, {"layer": "amorphous Al₂O₃", "bonded_to": "three Al", "atoms": 79, "mean_eV": 0.03, "range_eV": [-0.9, 0.78]}, {"layer": "amorphous Al₂O₃", "bonded_to": "four Al", "atoms": 7, "mean_eV": 0.45, "range_eV": [-0.21, 1.31]}, {"layer": "amorphous Al₂O₃", "bonded_to": "three Al and one W", "atoms": 2, "mean_eV": 0.27, "range_eV": [0.26, 0.28]}, {"layer": "amorphous Al₂O₃", "bonded_to": "two Al and two W", "atoms": 1, "mean_eV": 0.54}, {"layer": "amorphous Al₂O₃", "bonded_to": "two W and one Al", "atoms": 4, "mean_eV": 0.15, "range_eV": [0.0, 0.24]}, {"layer": "amorphous Al₂O₃", "bonded_to": "three W and one Al", "atoms": 16, "mean_eV": 0.96, "range_eV": [0.75, 1.2]}, {"layer": "amorphous Al₂O₃", "bonded_to": "three W", "atoms": 1, "mean_eV": 0.73}], "median minutes for one hole on 32 CPUs, with each functional starting from the last one's orbitals": {"PBEsol": 11.9, "r²SCAN": 8.1, "LAK": 7.4}, "run_times": ["single points of the ground state in VASP, in PBEsol, then r²SCAN, then LAK (259 atoms): 1,921 s on 32 vCPUs (AMD EPYC).", "single points with a core hole in VASP, in PBEsol, then r²SCAN, then LAK, 10 runs (259 atoms): 1,025 to 2,167 s each on 32 vCPUs (AMD EPYC, Intel Xeon)."]}